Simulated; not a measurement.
{"formula": "Y3Mg2AgAu3", "space_group": "Amm2", "property": "electric field gradients and quadrupole couplings", "method": {"name": "r²SCAN", "program": "dft", "known_error": "These runs use's own PAW data, which differ from the ground state's."}, "notes": ["The gradients are for atoms at rest. Vzz is the tensor's principal value of largest size. A coupling is the size of eQVzz/h, for the isotope's tabulated quadrupole moment Q (Stone, IAEA, INDC(NDS)-0833, 2021). A site's number counts its element's sites in the structure's order.", "Spin–orbit coupling is left out, which can move the gradients at and beside Au. In our tests it moved some heavy elements' by next to nothing, and Bi's in Bi₂Se₃ by over half."], "caution": "Some of these results are doubtful; see the notes after them.", "structure": {"cell": {"a": 3.999, "b": 13.062, "c": 7.646}, "sites": [["Y", "2a", 0, 0, 0], ["Y", "4d", 0, 0.1943, 0.3654], ["Mg", "4e", 0.5, 0.1236, 0.7015], ["Ag", "2b", 0.5, 0, 0.3197], ["Au", "2a", 0, 0, 0.5924], ["Au", "4e", 0.5, 0.1728, 0.0651]], "relaxed_in": "r²SCAN", "starting_structure": "a guess, made by putting other elements into another crystal's structure, and relaxing or resizing it with learned potentials"}, "values": {"sites": {"Y1": {"Vzz_1e21_V_per_m2": -1.54, "asymmetry": 0.79}, "Y2": {"Vzz_1e21_V_per_m2": 2.0, "asymmetry": 0.78}, "Mg": {"Vzz_1e21_V_per_m2": 0.34, "asymmetry": 0.48, "isotope": "25Mg", "quadrupole_coupling_size_MHz": 1.64, "highest_NQR_line_MHz": 0.471}, "Ag": {"Vzz_1e21_V_per_m2": -3.13, "asymmetry": 0.86}, "Au1": {"Vzz_1e21_V_per_m2": 5.5, "asymmetry": 0.98, "isotope": "197Au", "quadrupole_coupling_size_MHz": 72.7, "highest_NQR_line_MHz": 41.8}, "Au2": {"Vzz_1e21_V_per_m2": 15.9, "asymmetry": 0.51, "Vzz_axis": "along a", "isotope": "197Au", "quadrupole_coupling_size_MHz": 210, "highest_NQR_line_MHz": 109}}}, "ground_state": {"method": "r²SCAN", "program": "dft", "energy_above_hull_meV_per_atom": 0, "magnetic_order": "none"}, "notes_on_the_results": {"notes": ["At Au1, a coarser mesh of k-points changes the gradient by 9%.", "By Löwdin's projections in the DFT code, Au1's d orbitals hold 9.73 electrons, and dxy + dx²−y² − (dxz + dyz)/2 − dz² is −0.04, with z along the axis of Vzz; Au2's d orbitals hold 9.62 electrons, and dxy + dx²−y² − (dxz + dyz)/2 − dz² is +0.01, with z along the axis of Vzz. These counts move charge from anions to cations, so they compare only between sites with like neighbours, and to about 0.03 electron. A positive imbalance makes Vzz more positive, but uneven p orbitals, which aren't counted, often outweigh it.", "The gradient at Au1 and Au2 is less sure than the known error says. Those of linear gold(I) were 11 to 38% too small, and those of square-planar gold(III) up to 1.9 mm/s off, most of all where the measured one is near zero.", "At Y1, Y2, Mg and Ag, a coarser mesh of k-points may change the gradient by up to a quarter, or by 0.04 × 10²¹ V/m² where it is small.", "Where the asymmetry is near 1, Vzz's sign and axis say little."]}, "run_times": {"this_property": ["r²SCAN single point with electric field gradients (9 atoms, 2,048 k-points): 4.3 min on 4 vCPUs (Intel Xeon).", "r²SCAN single point with electric field gradients on a coarser k-mesh as a check (9 atoms, 960 k-points): 2.6 min on 4 vCPUs (Intel Xeon).", "r²SCAN single point (9 atoms, 480 k-points): 63 s on 4 vCPUs (AMD EPYC).", "Together these used 32 vCPU-minutes."]}}